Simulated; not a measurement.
{"formula": "GeSeBr2", "space_group": "Pnna", "property": "electric field gradients and quadrupole couplings", "method": {"name": "r²SCAN+rVV10", "program": "dft", "known_error": "In our tests on 74 crystals, 83 quadrupole couplings of various elements lay typically 10% from the measured ones, and within 25% four times in five, though small ones can be far off."}, "notes": ["The gradients are for atoms at rest. Vzz is the tensor's principal value of largest size. A coupling is the size of eQVzz/h, for the isotope's tabulated quadrupole moment Q (Stone, IAEA, INDC(NDS)-0833, 2021).", "The remaining notes are on the crystal's structure and ground state.", "The gap of a halide in r²SCAN+rVV10 is typically 25 to 35% too narrow, by our tests."], "values": {"sites": {"Ge": {"Vzz_1e21_V_per_m2": -4.15, "asymmetry": 0.7, "isotope": "73Ge", "quadrupole_coupling_size_MHz": 19.7, "highest_NQR_line_MHz": 3.14}, "Se": {"Vzz_1e21_V_per_m2": -48.5, "asymmetry": 0.33}, "Br": {"Vzz_1e21_V_per_m2": 55.7, "asymmetry": 0.08, "Vzz_axis": "towards a neighbouring Ge", "isotope": "79Br", "quadrupole_coupling_size_MHz": 416, "highest_NQR_line_MHz": 208}}}, "structure": {"cell": {"a": 5.826, "b": 5.433, "c": 15.861}, "sites": [["Ge", "4c", 0.25, 0, 0.1736], ["Se", "4d", -0.0069, 0.25, 0.25], ["Br", "8e", 0.0101, 0.7281, 0.4111]], "relaxed_in": "r²SCAN+rVV10", "starting_structure": "a calculated one from the Alexandria database"}, "ground_state": {"method": "r²SCAN+rVV10", "program": "dft", "energy_above_hull_meV_per_atom": 12, "magnetic_order": "none"}, "notes_on_the_results": {"notes": ["Among the atoms of Br, Vzz lies along 4 different directions.", "By Löwdin's projections, Br's p orbital along the axis of Vzz holds 1.41 electrons, and the two across it 1.92 each on average. These counts move charge from anions to cations, so they compare only between sites with like neighbours, and to about 0.03 electron. In our tests such counts followed large changes of a gradient, but not always those of about 10%."]}, "run_times": {"this_property": ["r²SCAN+rVV10 single point with electric field gradients (16 atoms, 80 k-points): 15 s on 16 vCPUs (Intel Xeon).", "r²SCAN+rVV10 single point (16 atoms, 80 k-points): 22 s on 16 vCPUs (Intel Xeon).", "Together these used 9.9 vCPU-minutes."]}}